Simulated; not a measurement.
{"formula": "C15H17ClN2", "space_group": "P-1", "property": "spin–orbit splittings at the band edges", "method": {"name": "r²SCAN with spin–orbit coupling", "program": "dft", "known_error": "In our tests on 11 semiconductors with no atom heavier than tellurium, r²SCAN's split-off energies were typically 5% under the measured ones (in Carrier and Wei, arXiv:cond-mat/0403409), while its gaps are usually too narrow, and its spin splittings have had only one test against measurement (Sakano et al., arXiv:1205.3005)."}, "notes": ["The bands, and so the gap, were made self-consistent with spin–orbit coupling, with no atom moved.", "The crystal has an inversion, which with time reversal keeps every level twofold, so no band's spins are split.", "Coordinates of k are in the reciprocal axes of the conventional cell.", "The remaining notes are on the crystal's structure and ground state.", "In a crystal of molecules, the gap in r²SCAN+rVV10 was typically 35 to 45% narrower than by G₀W₀ in our tests."], "values": {"r²SCAN_gap_without_the_coupling_eV": 3.61, "r²SCAN_gap_with_the_coupling_eV": 3.61, "valence_top_at": "zone-boundary point k = (0.5, −0.5, 0)", "conduction_bottom_at": "near k = (0.08, 0.42, −0.17)", "valence_spin_splitting_meV": 0, "valence_spin_splitting_coefficient_α_eV_Å": 0, "conduction_spin_splitting_meV": 0, "conduction_spin_splitting_coefficient_α_eV_Å": 0}, "structure": {"cell": {"a": 7.403, "b": 8.881, "c": 9.925, "alpha": 94.34, "beta": 97.01, "gamma": 104.07}, "sites": [["C", "2i", 0.005, 0.2191, 0.0828], ["C", "2i", -0.003, 0.0474, 0.716], ["C", "2i", 0.0341, 0.8001, 0.7692], ["C", "2i", 0.0488, 0.2041, 0.6942], ["C", "2i", 0.1326, 0.969, 0.7606], ["C", "2i", 0.1356, 0.6834, 0.715], ["C", "2i", 0.1551, 0.2107, 0.3245], ["C", "2i", 0.1566, 0.364, 0.0696], ["C", "2i", 0.2397, 0.2812, 0.7213], ["C", "2i", 0.3225, 0.0155, 0.4029], ["C", "2i", 0.3231, 0.4867, 0.3683], ["C", "2i", 0.3205, 0.0479, 0.7908], ["C", "2i", 0.3271, 0.3373, 0.2989], ["C", "2i", 0.3413, 0.3484, 0.1465], ["C", "2i", 0.3742, 0.2059, 0.7706], ["H", "2i", 0.0549, 0.7359, 0.3439], ["H", "2i", 0.0466, 0.1169, 0.0421], ["H", "2i", 0.059, 0.5631, 0.7214], ["H", "2i", 0.121, 0.4695, 0.11], ["H", "2i", 0.1318, 0.234, 0.4308], ["H", "2i", 0.1518, 0.6964, 0.6084], ["H", "2i", 0.1691, 0.3732, 0.9621], ["H", "2i", 0.2752, 0.7028, 0.7739], ["H", "2i", 0.2815, 0.016, 0.5058], ["H", "2i", 0.2833, 0.4024, 0.7016], ["H", "2i", 0.3409, 0.9007, 0.3712], ["H", "2i", 0.3738, 0.2418, 0.105], ["H", "2i", 0.426, 0.9885, 0.8269], ["H", "2i", 0.458, 0.0998, 0.4076], ["H", "2i", 0.4539, 0.3112, 0.3504], ["H", "2i", 0.4578, 0.4465, 0.1341], ["H", "2i", 0.5215, 0.2681, 0.7892], ["N", "2i", 0.1829, 0.0531, 0.3048], ["N", "2i", 0.3215, 0.6053, 0.4239], ["Cl", "2i", 0.2119, 0.7854, 0.0264]], "relaxed_in": "r²SCAN+rVV10", "starting_structure": "a measured one from the Crystallography Open Database"}, "ground_state": {"method": "r²SCAN+rVV10", "program": "dft", "energy_above_hull_meV_per_atom": 191, "magnetic_order": "none"}, "notes_on_the_results": {"notes": ["Without the coupling, neither edge is a threefold level that lies clear of the other bands, so no split-off energy is given.", "The remaining notes are on the crystal's structure and ground state.", "Its volume ends 5% smaller than in the measured structure from which it began. The calculation leaves out thermal and zero-point expansion."]}, "run_times": {"this_property": ["r²SCAN single point, 2 runs (70 atoms): 14 s (18 k-points) and 36 s (72 k-points) on 16 vCPUs (Intel Xeon).", "r²SCAN single point with band energies, 3 runs (70 atoms, 18 k-points): from 18 s (bands at 30 k-points) to 32 s (bands at 78 k-points) on 16 vCPUs (Intel Xeon), summing to 68 s.", "r²SCAN+SOC single point with band energies (70 atoms, 18 k-points, with a search for the band edges over many further k-points): 30 s on 16 vCPUs (Intel Xeon).", "Together these used 39 vCPU-minutes."]}}